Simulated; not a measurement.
{"material": "In on ZnTe(110)", "family": "semiconductors under one contact", "design": {"semiconductor": "ZnTe", "face": "(110)", "contact": "In"}, "name": "In on ZnTe(110)", "semiconductor": "ZnTe", "semiconductor_face": "(110)", "contact": "In", "contact_structure": "body-centred tetragonal", "contact_space_group": "I4/mmm", "spin": "none, so any magnetic order is left out", "terminating_element": null, "segregated_element": null, "method": "Periodic cells of alternating semiconductor and contact, each with two interfaces and its own orientation of the contact, which takes the strain. The learned potential PET-MAD chose each cell's endings and arrangement. Our DFT code then relaxed all but the semiconductor's middle in r²SCAN (PAW, 480 eV). A barrier joins r²SCAN's Fermi level to the bulk's HSE06 band edges through the electrostatic potential in that middle, with spin–orbit coupling in the valence edge. It and the interface energy are means of the cell's two interfaces. The interface energy is against the bulk semiconductor and the strained contact, whose strain energy is the learned potential's, at the chemical potentials given, which are in the middle of any range that is left free, and against the pure element for any added atoms. That with no reservoir has each cell at the potentials that favour it least, of those that the two crystals allow. A relaxation has settled once its forces are under 0.12 eV/Å and the next step promises under 0.03 eV, or once they are under 0.35 eV/Å and two steps have gained under 0.03 eV.", "check_against_measurements": {"summary": "The calculated electron barriers were compared with 84 published values, for cleanly laid metals and a few silicides on 16 semiconductors, and their difference between two semiconductors under one contact was 0.42 eV off (root mean square), or 0.38 eV without two partly finished cases. Diamond, SiC, GaN and ZnO were then set aside, as their barriers had been 0.6 to 1.2 eV off in separate checks of changing the contact, and on the other eleven it was 0.30 eV off, against 0.58 eV for predicting none, with barriers that were 0.16 eV too low on average, and nearly 0.4 eV on ZnS, ZnTe and CdTe. The difference between two contacts on one III–V crystal was worse than predicting none, and so was that between two nitrides or other such compounds on Si or Ge. On Ge, counting a later comparison, six of the seven contacts that were calculated under 0.35 eV measure 0.49 to 0.60. The ordered alloys, InAs, GaSb, AlSb, AlP, BP, BAs, BeTe, CdSe, the polar faces of CdS, compound contacts on any of these but Si and Ge, hole barriers, interface energies and the effect of changing the face are unchecked.", "properties": {"electron barrier": {"bar": "missed, with an error in a change of 0.42 eV, against a bar of 0.40 and 1.50 for predicting no change, once two partly finished cases are counted", "least_change_taken_as_resolved": "0.45 eV"}}, "failed": {"a barrier's change between two contacts on one III–V crystal": "an error in a change of 0.22 eV, against a bar of 0.40 and 0.17 for predicting no change", "a barrier's change between two nitrides or other such compounds on Si or Ge": "an error in a change of 0.36 eV, against a bar of 0.40 and 0.26 for predicting no change"}}, "notes": ["every interface is clean and at 0 K; the search lets the outer 3 to 4 Å of each crystal mix, which for a reactive metal can take up most or all of the contact, as that may be only 11 Å thick", "the search is short and can miss the lowest arrangement, and the barriers have no image lowering or band bending", "the k-mesh is shifted to leave out the zone's centre, so states at a band's very edge aren't sampled; a negative barrier means that the Fermi level lies in the band, and its size is rough", "VASP supplied the band edges' small steps from the k-mesh to the true extrema, and the spin–orbit shift"], "caution": "Some of these results are doubtful; see the notes after them.", "electron_barrier_eV": 0.98, "hole_barrier_eV": 0.98, "hse06_band_gap_eV": 1.96, "interface_energy_J_per_m2": 0.09, "interface_energy_with_no_reservoir_J_per_m2": 0.44, "values_are": "means over the cells", "cells_without_a_result": 0, "barrier_standard_error_eV": 0.07, "barrier_standard_error_is": "from the 0.14 eV by which such a contact's cells usually scatter", "chemical_potentials_against_the_elements_eV": {"Zn": -0.57, "Te": -0.57, "In": 0.0}, "cells": [{"contact_face": "(110)", "contact_strains_percent": [4.6, -5.5], "area_angstrom2": 79.3, "formula": "In39Te37Zn30", "electron_barrier_eV": 0.99, "hole_barrier_eV": 0.97, "interface_energy_J_per_m2": 0.04, "rough_electron_barriers_at_the_semiconductors_upper_and_lower_faces_from_the_field_in_its_middle_eV": [1.05, 0.93], "k_mesh": [4, 4, 1], "largest_force_eV_per_angstrom": 0.06, "relaxation_settled": true, "thickest_mixed_layer_angstrom": 4.0, "contact_atoms": 39, "contact_atoms_over_3.6_angstrom_from_the_semiconductors": 24, "structure_from_the_learned_potential": {"lattice_angstrom": [[4.324, 6.115, 0.0], [-8.647, 6.115, 0.0], [-3.984, -1.728, 39.28]], "species": ["In", "In", "In", "In", "In", "In", "In", "In", "In", "In", "In", "In", "Te", "In", "Te", "Te", "Zn", "Te", "Te", "Zn", "Zn", "Te", "Te", "Te", "Zn", "Zn", "Te", "Zn", "Te", "Te", "Te", "Zn", "Zn", "Zn", "Te", "Te", "Te", "Zn", "Zn", "Zn", "Te", "Te", "Te", "Zn", "Zn", "Zn", "Te", "Te", "Te", "Zn", "Zn", "Zn", "Te", "Te", "Te", "Zn", "Zn", "Zn", "Te", "Te", "Te", "Zn", "Zn", "Zn", "Zn", "Zn", "Zn", "Te", "Te", "Te", "Te", "Te", "Zn", "Zn", "Te", "Zn", "Te", "Te", "Te", "In", "In", "In", "In", "In", "In", "In", "Te", "In", "In", "In", "In", "In", "In", "In", "In", "In", "In", "In", "In", "In", "In", "In", "In", "In", "In", "In"], "cartesian_positions_angstrom": [[-1.205, 6.395, -16.64], [0.552, 1.978, -16.241], [2.04, 6.108, -16.329], [-4.932, 7.406, -16.068], [-2.358, 2.666, -14.975], [-3.307, 11.425, -15.306], [-4.568, 4.598, -14.749], [-2.309, 8.568, -14.921], [0.004, 4.53, -14.658], [-5.74, 9.739, -14.31], [4.286, 5.85, -12.449], [-4.354, 5.937, -12.268], [-2.16, 1.7, -12.042], [-0.002, 5.923, -12.219], [-2.188, 7.812, -11.971], [-6.499, 7.843, -11.988], [-2.154, 3.038, -9.739], [-4.328, 10.733, -9.74], [-4.324, 4.571, -9.706], [-2.187, 9.195, -9.697], [-6.462, 9.161, -9.709], [0.005, 4.568, -9.669], [-2.167, 7.641, -7.576], [2.164, 7.642, -7.585], [-4.32, 12.24, -7.543], [-4.324, 6.123, -7.536], [-6.481, 7.64, -7.571], [0.0, 6.135, -7.524], [-4.324, 4.586, -5.405], [-4.324, 10.701, -5.405], [0.0, 4.586, -5.405], [-2.162, 9.172, -5.405], [-6.486, 9.172, -5.405], [-2.162, 3.057, -5.405], [-2.162, 7.643, -3.243], [-6.486, 7.643, -3.243], [-2.162, 1.529, -3.243], [-4.324, 6.115, -3.243], [-8.647, 6.115, -3.243], [0.0, 6.115, -3.243], [-4.324, 4.586, -1.081], [-4.324, 10.701, -1.081], [0.0, 4.586, -1.081], [-2.162, 9.172, -1.081], [-6.486, 9.172, -1.081], [-2.162, 3.057, -1.081], [-2.162, 7.643, 1.081], [-6.486, 7.643, 1.081], [-2.162, 1.529, 1.081], [-4.324, 6.115, 1.081], [-8.647, 6.115, 1.081], [0.0, 6.115, 1.081], [-4.324, 4.586, 3.243], [-4.324, 10.701, 3.243], [0.0, 4.586, 3.243], [-2.162, 9.172, 3.243], [-6.486, 9.172, 3.243], [-2.162, 3.057, 3.243], [-2.162, 7.643, 5.405], [-6.486, 7.643, 5.405], [-2.162, 1.529, 5.405], [-4.324, 6.115, 5.405], [-8.647, 6.115, 5.405], [0.0, 6.115, 5.405], [-2.15, 9.19, 7.546], [-2.169, 3.064, 7.532], [-6.486, 9.189, 7.538], [-0.014, 4.575, 7.565], [-4.319, 10.694, 7.579], [-4.311, 4.602, 7.59], [2.148, 7.585, 9.643], [-2.141, 7.712, 9.752], [-4.265, 6.155, 9.73], [-0.038, 6.087, 9.718], [-6.485, 7.602, 9.677], [-4.338, 12.156, 9.776], [-4.267, 4.812, 12.017], [-0.088, 4.672, 11.962], [-4.375, 11.022, 12.147], [-2.199, 9.158, 12.341], [-6.439, 9.034, 12.165], [-2.256, 2.68, 12.317], [1.009, 6.669, 14.076], [-1.699, 7.809, 14.791], [-3.271, 5.432, 14.821], [1.486, 2.158, 14.758], [-5.792, 6.16, 16.12], [2.314, 4.697, 15.945], [-3.43, 9.918, 16.087], [-0.981, 1.458, 15.954], [-3.625, 2.877, 16.188], [-0.818, 4.801, 16.859], [0.36, 2.382, 18.563], [1.126, 6.773, 18.395], [-2.076, 7.626, 18.016], [-5.174, 8.114, 18.467], [-3.277, 3.908, 18.952], [-6.225, 4.546, 19.097], [-4.831, 11.485, 18.696], [2.226, 3.876, 20.926], [-1.594, 1.762, 21.03], [-0.613, 8.043, 20.896], [-3.445, 9.333, 21.62], [-0.637, 4.878, 20.262], [-3.654, 6.426, 20.695], [-7.074, 6.872, 20.999]]}, "structure_relaxed_in_r2scan": {"lattice_angstrom": [[4.324, 6.115, 0.0], [-8.647, 6.115, 0.0], [-4.159, -1.005, 39.632]], "species": ["In", "In", "In", "In", "In", "In", "In", "In", "In", "In", "In", "In", "Te", "In", "Te", "Te", "Zn", "Te", "Te", "Zn", "Zn", "Te", "Te", "Te", "Zn", "Zn", "Te", "Zn", "Te", "Te", "Te", "Zn", "Zn", "Zn", "Te", "Te", "Te", "Zn", "Zn", "Zn", "Te", "Te", "Te", "Zn", "Zn", "Zn", "Te", "Te", "Te", "Zn", "Zn", "Zn", "Te", "Te", "Te", "Zn", "Zn", "Zn", "Te", "Te", "Te", "Zn", "Zn", "Zn", "Zn", "Zn", "Zn", "Te", "Te", "Te", "Te", "Te", "Zn", "Zn", "Te", "Zn", "Te", "Te", "Te", "In", "In", "In", "In", "In", "In", "In", "Te", "In", "In", "In", "In", "In", "In", "In", "In", "In", "In", "In", "In", "In", "In", "In", "In", "In", "In", "In"], "cartesian_positions_angstrom": [[-1.253, 6.438, -16.486], [0.553, 2.12, -16.228], [2.033, 6.233, -16.418], [-4.903, 7.442, -16.115], [-2.341, 2.723, -14.928], [-3.262, 11.42, -15.944], [-4.553, 4.71, -14.864], [-2.304, 8.694, -14.897], [0.132, 4.583, -14.681], [-5.62, 9.807, -14.336], [4.267, 5.803, -12.507], [-4.372, 5.932, -12.284], [-2.164, 1.713, -12.004], [-0.015, 5.952, -12.216], [-2.198, 7.841, -11.977], [-6.558, 7.809, -12.015], [-2.171, 3.051, -9.716], [-4.353, 10.721, -9.736], [-4.33, 4.584, -9.689], [-2.201, 9.215, -9.685], [-6.469, 9.127, -9.727], [0.002, 4.569, -9.672], [-2.17, 7.646, -7.565], [2.161, 7.642, -7.565], [-4.332, 12.221, -7.568], [-4.331, 6.128, -7.548], [-6.496, 7.634, -7.557], [-0.005, 6.135, -7.544], [-4.324, 4.586, -5.405], [-4.324, 10.701, -5.405], [0.0, 4.586, -5.405], [-2.162, 9.172, -5.405], [-6.486, 9.172, -5.405], [-2.162, 3.057, -5.405], [-2.162, 7.643, -3.243], [-6.486, 7.643, -3.243], [-2.162, 1.529, -3.243], [-4.324, 6.115, -3.243], [-8.647, 6.115, -3.243], [0.0, 6.115, -3.243], [-4.324, 4.586, -1.081], [-4.324, 10.701, -1.081], [0.0, 4.586, -1.081], [-2.162, 9.172, -1.081], [-6.486, 9.172, -1.081], [-2.162, 3.057, -1.081], [-2.162, 7.643, 1.081], [-6.486, 7.643, 1.081], [-2.162, 1.529, 1.081], [-4.324, 6.115, 1.081], [-8.647, 6.115, 1.081], [0.0, 6.115, 1.081], [-4.324, 4.586, 3.243], [-4.324, 10.701, 3.243], [0.0, 4.586, 3.243], [-2.162, 9.172, 3.243], [-6.486, 9.172, 3.243], [-2.162, 3.057, 3.243], [-2.162, 7.643, 5.405], [-6.486, 7.643, 5.405], [-2.162, 1.529, 5.405], [-4.324, 6.115, 5.405], [-8.647, 6.115, 5.405], [0.0, 6.115, 5.405], [-2.145, 9.199, 7.545], [-2.161, 3.058, 7.556], [-6.483, 9.194, 7.549], [-0.007, 4.583, 7.554], [-4.314, 10.698, 7.559], [-4.303, 4.602, 7.566], [2.173, 7.616, 9.676], [-2.12, 7.713, 9.722], [-4.259, 6.178, 9.687], [0.005, 6.105, 9.707], [-6.48, 7.62, 9.676], [-4.336, 12.164, 9.753], [-4.219, 4.8, 11.949], [-0.071, 4.697, 11.951], [-4.341, 11.024, 12.114], [-2.16, 9.181, 12.274], [-6.422, 9.047, 12.194], [-2.209, 2.635, 12.431], [0.856, 6.607, 14.161], [-1.808, 7.883, 14.759], [-3.355, 5.446, 14.747], [1.375, 2.15, 14.783], [-5.79, 6.201, 16.168], [2.174, 4.713, 16.08], [-3.522, 10.001, 16.135], [-1.08, 1.51, 16.114], [-3.689, 2.971, 16.224], [-0.993, 4.799, 16.829], [0.709, 2.412, 18.517], [0.981, 6.325, 18.727], [-1.867, 7.671, 17.899], [-4.848, 8.148, 18.457], [-3.243, 3.765, 19.039], [-6.225, 4.471, 18.985], [-4.781, 11.55, 18.711], [2.484, 3.636, 20.917], [-1.691, 1.661, 20.932], [-0.837, 7.874, 20.879], [-3.281, 9.564, 21.866], [-0.55, 4.542, 20.776], [-3.826, 6.393, 20.733], [-7.235, 6.717, 21.052]]}}, {"contact_face": "(110)", "contact_strains_percent": [4.6, -5.5], "area_angstrom2": 79.3, "formula": "In43Te39Zn33", "electron_barrier_eV": 0.94, "hole_barrier_eV": 1.02, "interface_energy_J_per_m2": 0.06, "k_mesh": [4, 4, 1], "largest_force_eV_per_angstrom": 0.053, "relaxation_settled": true, "thickest_mixed_layer_angstrom": 0.0, "contact_atoms": 43, "contact_atoms_over_3.6_angstrom_from_the_semiconductors": 31, "structure_from_the_learned_potential": {"lattice_angstrom": [[4.324, 6.115, 0.0], [-8.647, 6.115, 0.0], [-0.357, 2.975, 42.263]], "species": ["In", "In", "In", "In", "In", "In", "In", "In", "In", "In", "In", "In", "In", "In", "In", "Te", "Te", "Te", "Zn", "Zn", "Te", "Te", "Te", "Zn", "Te", "Te", "Te", "Zn", "Zn", "Zn", "Te", "Te", "Te", "Zn", "Zn", "Zn", "Te", "Te", "Te", "Zn", "Zn", "Zn", "Te", "Te", "Te", "Zn", "Zn", "Zn", "Te", "Te", "Te", "Zn", "Zn", "Zn", "Te", "Te", "Te", "Zn", "Zn", "Zn", "Te", "Te", "Te", "Zn", "Zn", "Zn", "Zn", "Zn", "Te", "Te", "Zn", "Te", "Zn", "Zn", "Te", "Te", "Zn", "Te", "Te", "Te", "Zn", "Zn", "Zn", "Te", "Te", "Te", "Te", "In", "In", "In", "In", "In", "In", "In", "In", "In", "In", "In", "In", "In", "In", "In", "In", "In", "In", "In", "In", "In", "In", "In", "In", "In", "In", "In", "In"], "cartesian_positions_angstrom": [[-4.201, 8.601, -17.129], [2.8, 5.555, -17.385], [-0.969, 2.705, -16.93], [-4.794, 5.263, -16.85], [-1.982, 6.412, -16.546], [-7.335, 6.754, -16.499], [0.863, 7.389, -15.699], [-1.768, 9.097, -14.86], [-4.229, 10.757, -14.79], [-0.324, 4.696, -14.659], [2.013, 2.975, -14.846], [-3.256, 4.117, -14.395], [-4.263, 5.864, -12.321], [-4.383, 12.07, -12.291], [-0.03, 6.025, -12.194], [-2.186, 1.786, -12.067], [-6.457, 7.765, -12.053], [-2.19, 7.896, -11.995], [-6.47, 9.138, -9.756], [-2.172, 3.023, -9.736], [0.006, 4.556, -9.698], [-4.341, 10.713, -9.711], [-4.311, 4.598, -9.682], [-2.158, 9.206, -9.703], [-2.166, 1.527, -7.576], [-6.487, 7.643, -7.588], [-2.155, 7.65, -7.579], [0.004, 6.12, -7.539], [-4.317, 6.14, -7.525], [4.317, 6.131, -7.534], [-4.324, 4.586, -5.405], [-4.324, 10.701, -5.405], [0.0, 4.586, -5.405], [-2.162, 9.172, -5.405], [-6.486, 9.172, -5.405], [-2.162, 3.057, -5.405], [-2.162, 7.643, -3.243], [-6.486, 7.643, -3.243], [-2.162, 1.529, -3.243], [-4.324, 6.115, -3.243], [-8.647, 6.115, -3.243], [0.0, 6.115, -3.243], [-4.324, 4.586, -1.081], [-4.324, 10.701, -1.081], [0.0, 4.586, -1.081], [-2.162, 9.172, -1.081], [-6.486, 9.172, -1.081], [-2.162, 3.057, -1.081], [-2.162, 7.643, 1.081], [-6.486, 7.643, 1.081], [-2.162, 1.529, 1.081], [-4.324, 6.115, 1.081], [-8.647, 6.115, 1.081], [0.0, 6.115, 1.081], [-4.324, 4.586, 3.243], [-4.324, 10.701, 3.243], [0.0, 4.586, 3.243], [-2.162, 9.172, 3.243], [-6.486, 9.172, 3.243], [-2.162, 3.057, 3.243], [-2.162, 7.643, 5.405], [-6.486, 7.643, 5.405], [-2.162, 1.529, 5.405], [-4.324, 6.115, 5.405], [-8.647, 6.115, 5.405], [0.0, 6.115, 5.405], [-6.479, 9.167, 7.552], [-2.168, 3.052, 7.55], [-4.32, 10.693, 7.566], [-0.002, 4.567, 7.562], [-2.155, 9.17, 7.554], [-4.322, 4.586, 7.589], [-8.637, 6.14, 9.68], [-0.014, 6.112, 9.687], [-6.469, 7.639, 9.73], [2.145, 7.618, 9.711], [-4.312, 6.118, 9.738], [-2.157, 7.648, 9.742], [-4.303, 10.69, 11.827], [-0.03, 4.521, 11.818], [-6.483, 9.16, 11.871], [-2.191, 2.982, 11.88], [-2.121, 9.19, 11.876], [-4.304, 4.609, 11.945], [2.089, 7.686, 14.126], [-6.457, 7.958, 14.204], [-2.077, 7.766, 14.138], [-4.253, 12.114, 14.331], [-0.071, 5.639, 14.51], [-4.287, 5.934, 14.612], [-2.341, 3.945, 16.065], [1.157, 3.777, 16.527], [-3.826, 10.932, 16.826], [-1.756, 8.76, 16.916], [-5.141, 5.567, 17.468], [0.81, 7.905, 18.113], [0.954, 1.292, 18.352], [2.474, 5.539, 18.699], [-1.165, 3.685, 18.891], [-4.811, 8.641, 18.437], [-2.429, 6.433, 18.7], [-1.572, 1.533, 21.198], [-0.188, 6.459, 20.836], [-4.227, 4.024, 20.146], [-2.574, 8.79, 20.752], [-5.207, 6.836, 20.959], [-3.655, 11.633, 20.852], [1.315, 3.502, 20.675], [-1.994, 4.434, 22.336], [-0.282, 8.866, 23.222], [-2.996, 7.254, 23.347], [-5.667, 5.602, 23.82], [-5.135, 9.735, 22.696], [0.827, 1.721, 23.244], [1.274, 5.892, 23.513]]}, "structure_relaxed_in_r2scan": {"lattice_angstrom": [[4.324, 6.115, 0.0], [-8.647, 6.115, 0.0], [-0.613, 2.624, 42.501]], "species": ["In", "In", "In", "In", "In", "In", "In", "In", "In", "In", "In", "In", "In", "In", "In", "Te", "Te", "Te", "Zn", "Zn", "Te", "Te", "Te", "Zn", "Te", "Te", "Te", "Zn", "Zn", "Zn", "Te", "Te", "Te", "Zn", "Zn", "Zn", "Te", "Te", "Te", "Zn", "Zn", "Zn", "Te", "Te", "Te", "Zn", "Zn", "Zn", "Te", "Te", "Te", "Zn", "Zn", "Zn", "Te", "Te", "Te", "Zn", "Zn", "Zn", "Te", "Te", "Te", "Zn", "Zn", "Zn", "Zn", "Zn", "Te", "Te", "Zn", "Te", "Zn", "Zn", "Te", "Te", "Zn", "Te", "Te", "Te", "Zn", "Zn", "Zn", "Te", "Te", "Te", "Te", "In", "In", "In", "In", "In", "In", "In", "In", "In", "In", "In", "In", "In", "In", "In", "In", "In", "In", "In", "In", "In", "In", "In", "In", "In", "In", "In", "In"], "cartesian_positions_angstrom": [[-3.911, 8.721, -17.466], [2.793, 6.314, -17.113], [-0.252, 3.05, -17.327], [-4.71, 5.605, -17.134], [-1.757, 6.594, -16.736], [-7.232, 6.688, -16.238], [1.0, 7.609, -15.184], [-1.88, 9.076, -14.863], [-4.394, 10.675, -14.918], [-0.592, 4.657, -14.724], [1.846, 3.006, -14.741], [-3.509, 4.451, -14.732], [-4.327, 5.883, -12.379], [-4.4, 11.92, -12.329], [-0.088, 5.936, -12.215], [-2.189, 1.655, -12.06], [-6.538, 7.72, -11.998], [-2.228, 7.857, -11.974], [-6.492, 9.102, -9.73], [-2.207, 2.983, -9.758], [-0.026, 4.511, -9.687], [-4.356, 10.666, -9.686], [-4.333, 4.574, -9.735], [-2.177, 9.165, -9.691], [-2.185, 1.514, -7.566], [-6.498, 7.617, -7.555], [-2.168, 7.627, -7.554], [-0.013, 6.1, -7.566], [-4.329, 6.107, -7.572], [4.299, 6.116, -7.558], [-4.324, 4.586, -5.405], [-4.324, 10.701, -5.405], [0.0, 4.586, -5.405], [-2.162, 9.172, -5.405], [-6.486, 9.172, -5.405], [-2.162, 3.057, -5.405], [-2.162, 7.643, -3.243], [-6.486, 7.643, -3.243], [-2.162, 1.529, -3.243], [-4.324, 6.115, -3.243], [-8.647, 6.115, -3.243], [0.0, 6.115, -3.243], [-4.324, 4.586, -1.081], [-4.324, 10.701, -1.081], [0.0, 4.586, -1.081], [-2.162, 9.172, -1.081], [-6.486, 9.172, -1.081], [-2.162, 3.057, -1.081], [-2.162, 7.643, 1.081], [-6.486, 7.643, 1.081], [-2.162, 1.529, 1.081], [-4.324, 6.115, 1.081], [-8.647, 6.115, 1.081], [0.0, 6.115, 1.081], [-4.324, 4.586, 3.243], [-4.324, 10.701, 3.243], [0.0, 4.586, 3.243], [-2.162, 9.172, 3.243], [-6.486, 9.172, 3.243], [-2.162, 3.057, 3.243], [-2.162, 7.643, 5.405], [-6.486, 7.643, 5.405], [-2.162, 1.529, 5.405], [-4.324, 6.115, 5.405], [-8.647, 6.115, 5.405], [0.0, 6.115, 5.405], [-6.488, 9.177, 7.559], [-2.171, 3.058, 7.559], [-4.326, 10.703, 7.56], [-0.009, 4.581, 7.554], [-2.163, 9.177, 7.564], [-4.325, 4.593, 7.569], [-8.65, 6.135, 9.708], [-0.029, 6.121, 9.702], [-6.484, 7.645, 9.71], [2.141, 7.624, 9.697], [-4.321, 6.127, 9.73], [-2.17, 7.663, 9.733], [-4.328, 10.711, 11.858], [-0.048, 4.57, 11.829], [-6.525, 9.2, 11.833], [-2.182, 2.999, 11.864], [-2.141, 9.21, 11.882], [-4.308, 4.612, 11.896], [2.054, 7.724, 14.118], [-6.497, 7.934, 14.136], [-2.091, 7.777, 14.13], [-4.313, 12.109, 14.426], [-0.085, 5.601, 14.605], [-4.331, 5.953, 14.548], [-2.282, 3.954, 16.072], [1.626, 3.787, 16.429], [-3.982, 10.969, 17.023], [-1.828, 8.714, 16.94], [-4.973, 5.284, 17.354], [0.906, 7.979, 18.178], [1.316, 1.086, 18.591], [2.442, 5.514, 18.996], [-0.599, 3.353, 18.484], [-4.51, 8.243, 18.246], [-1.968, 6.132, 18.732], [-1.556, 1.745, 21.01], [-0.33, 6.754, 21.296], [-4.208, 4.052, 20.276], [-2.65, 8.81, 20.77], [-5.227, 6.818, 20.86], [-3.749, 11.691, 21.175], [0.862, 4.006, 21.164], [-2.173, 4.377, 22.503], [-0.458, 8.936, 23.451], [-3.217, 7.123, 23.453], [-5.948, 5.616, 23.662], [-5.273, 9.417, 22.549], [0.47, 1.842, 23.494], [1.65, 6.421, 23.708]]}}, {"contact_face": "(001)", "contact_strains_percent": [0.0, -5.7], "area_angstrom2": 79.3, "formula": "In45Te36Zn30", "electron_barrier_eV": 1.03, "hole_barrier_eV": 0.93, "interface_energy_J_per_m2": 0.09, "rough_electron_barriers_at_the_semiconductors_upper_and_lower_faces_from_the_field_in_its_middle_eV": [0.93, 1.13], "k_mesh": [4, 2, 1], "largest_force_eV_per_angstrom": 0.07, "relaxation_settled": true, "thickest_mixed_layer_angstrom": 0.0, "contact_atoms": 45, "contact_atoms_over_3.6_angstrom_from_the_semiconductors": 33, "structure_from_the_learned_potential": {"lattice_angstrom": [[0.0, 6.115, 0.0], [-12.971, 0.0, 0.0], [-4.908, -0.188, 40.482]], "species": ["In", "In", "In", "In", "In", "In", "In", "In", "In", "In", "In", "In", "In", "In", "Te", "Te", "Te", "Te", "Zn", "Zn", "Zn", "Te", "Te", "Zn", "Te", "Te", "Te", "Zn", "Zn", "Te", "Te", "Te", "Zn", "Zn", "Zn", "Te", "Te", "Te", "Zn", "Zn", "Zn", "Te", "Te", "Te", "Zn", "Zn", "Zn", "Te", "Te", "Te", "Zn", "Zn", "Zn", "Te", "Te", "Te", "Zn", "Zn", "Zn", "Te", "Te", "Te", "Zn", "Zn", "Zn", "Zn", "Zn", "Zn", "Te", "Te", "Te", "Te", "Te", "Te", "Zn", "Zn", "Zn", "Te", "Te", "Te", "In", "In", "In", "In", "In", "In", "In", "In", "In", "In", "In", "In", "In", "In", "In", "In", "In", "In", "In", "In", "In", "In", "In", "In", "In", "In", "In", "In", "In", "In", "In"], "cartesian_positions_angstrom": [[-11.394, 2.448, -16.287], [-1.553, 2.451, -16.315], [-8.045, 2.628, -16.11], [-4.889, 2.642, -16.114], [-8.096, -0.28, -16.285], [-4.786, -0.264, -16.329], [-1.525, 5.647, -15.744], [-11.364, 5.641, -15.743], [-9.808, 3.817, -13.968], [-3.104, 3.823, -13.982], [-6.458, 4.278, -13.909], [0.0, 5.785, -12.752], [-8.684, 5.897, -12.204], [-4.287, 5.891, -12.218], [-6.485, 1.702, -12.04], [-10.801, 1.764, -12.041], [-2.17, 1.761, -12.039], [-12.973, 4.644, -9.819], [-2.123, 3.071, -9.726], [-10.849, 3.069, -9.724], [-6.484, 3.016, -9.729], [-8.647, 4.562, -9.637], [-4.326, 4.565, -9.644], [-12.972, 6.092, -7.581], [-2.146, 1.532, -7.585], [-10.828, 1.531, -7.583], [-6.485, 1.527, -7.566], [-8.656, 0.036, -7.515], [-4.313, 0.035, -7.517], [0.0, 4.586, -5.405], [-8.647, 4.586, -5.405], [-4.324, 4.586, -5.405], [-10.809, 3.057, -5.405], [-6.486, 3.057, -5.405], [-2.162, 3.057, -5.405], [-10.809, 1.529, -3.243], [-6.486, 1.529, -3.243], [-2.162, 1.529, -3.243], [-8.647, 0.0, -3.243], [-4.324, 0.0, -3.243], [0.0, 0.0, -3.243], [-8.647, 4.586, -1.081], [-4.324, 4.586, -1.081], [0.0, 4.586, -1.081], [-6.486, 3.057, -1.081], [-2.162, 3.057, -1.081], [-10.809, 3.057, -1.081], [-6.486, 1.529, 1.081], [-2.162, 1.529, 1.081], [-10.809, 1.529, 1.081], [-4.324, 0.0, 1.081], [0.0, 0.0, 1.081], [-8.647, 0.0, 1.081], [-4.324, 4.586, 3.243], [0.0, 4.586, 3.243], [-8.647, 4.586, 3.243], [-2.162, 3.057, 3.243], [-10.809, 3.057, 3.243], [-6.486, 3.057, 3.243], [-2.162, 1.529, 5.405], [-10.809, 1.529, 5.405], [-6.486, 1.529, 5.405], [0.0, 0.0, 5.405], [-8.647, 0.0, 5.405], [-4.324, 0.0, 5.405], [-6.484, 3.068, 7.536], [-10.805, 3.074, 7.531], [-2.161, 3.077, 7.528], [-4.326, 4.587, 7.583], [-8.644, 4.588, 7.586], [0.002, 4.58, 7.577], [-6.482, 1.524, 9.701], [-10.819, 1.508, 9.682], [-2.146, 1.51, 9.675], [-8.649, 6.089, 9.75], [-4.31, 6.095, 9.739], [-12.968, 6.06, 9.752], [-4.273, 4.828, 12.052], [-8.694, 4.852, 12.076], [-0.01, 4.793, 12.082], [-6.501, 2.984, 12.215], [-10.815, 2.85, 12.255], [-2.159, 2.821, 12.264], [-0.001, 1.232, 14.08], [-3.354, 0.945, 14.213], [-9.639, 1.06, 14.28], [-6.488, 1.314, 14.516], [-11.387, 5.509, 16.172], [-1.598, 5.504, 16.17], [-11.334, 2.597, 16.68], [-1.59, 2.589, 16.635], [-8.121, 2.573, 16.795], [-4.764, 2.556, 16.728], [-8.1, 5.433, 16.312], [-4.914, 5.429, 16.341], [-0.043, 3.77, 19.326], [-9.726, 3.719, 19.365], [-6.431, 3.803, 19.374], [-3.246, 3.753, 19.375], [-0.001, 0.653, 18.718], [-9.753, 0.595, 18.76], [-6.492, 0.69, 18.802], [-3.199, 0.63, 18.735], [-1.625, 0.971, 21.557], [-11.37, 0.904, 21.493], [-8.104, 0.962, 21.545], [-4.843, 1.169, 21.43], [-1.686, 4.032, 22.086], [-11.384, 3.929, 22.009], [-8.072, 4.019, 22.055], [-4.871, 4.3, 22.17]]}, "structure_relaxed_in_r2scan": {"lattice_angstrom": [[0.0, 6.115, 0.0], [-12.971, 0.0, 0.0], [-4.787, -0.239, 40.299]], "species": ["In", "In", "In", "In", "In", "In", "In", "In", "In", "In", "In", "In", "In", "In", "Te", "Te", "Te", "Te", "Zn", "Zn", "Zn", "Te", "Te", "Zn", "Te", "Te", "Te", "Zn", "Zn", "Te", "Te", "Te", "Zn", "Zn", "Zn", "Te", "Te", "Te", "Zn", "Zn", "Zn", "Te", "Te", "Te", "Zn", "Zn", "Zn", "Te", "Te", "Te", "Zn", "Zn", "Zn", "Te", "Te", "Te", "Zn", "Zn", "Zn", "Te", "Te", "Te", "Zn", "Zn", "Zn", "Zn", "Zn", "Zn", "Te", "Te", "Te", "Te", "Te", "Te", "Zn", "Zn", "Zn", "Te", "Te", "Te", "In", "In", "In", "In", "In", "In", "In", "In", "In", "In", "In", "In", "In", "In", "In", "In", "In", "In", "In", "In", "In", "In", "In", "In", "In", "In", "In", "In", "In", "In", "In"], "cartesian_positions_angstrom": [[-11.412, 2.442, -16.331], [-1.509, 2.44, -16.334], [-8.04, 2.618, -15.963], [-4.872, 2.599, -16.043], [-8.104, -0.267, -16.393], [-4.889, -0.307, -16.281], [-1.58, 5.648, -15.885], [-11.346, 5.64, -15.896], [-9.916, 3.844, -13.941], [-3.028, 3.821, -13.971], [-6.458, 4.26, -13.825], [0.027, 5.679, -12.781], [-8.642, 5.894, -12.23], [-4.305, 5.869, -12.228], [-6.468, 1.732, -12.01], [-10.809, 1.738, -12.054], [-2.141, 1.714, -12.058], [-12.969, 4.635, -9.815], [-2.114, 3.048, -9.75], [-10.844, 3.064, -9.743], [-6.48, 3.042, -9.706], [-8.647, 4.577, -9.642], [-4.308, 4.565, -9.635], [-12.969, 6.082, -7.604], [-2.138, 1.532, -7.575], [-10.828, 1.535, -7.577], [-6.483, 1.524, -7.551], [-8.662, 0.041, -7.531], [-4.304, 0.039, -7.532], [0.0, 4.586, -5.405], [-8.647, 4.586, -5.405], [-4.324, 4.586, -5.405], [-10.809, 3.057, -5.405], [-6.486, 3.057, -5.405], [-2.162, 3.057, -5.405], [-10.809, 1.529, -3.243], [-6.486, 1.529, -3.243], [-2.162, 1.529, -3.243], [-8.647, 0.0, -3.243], [-4.324, 0.0, -3.243], [0.0, 0.0, -3.243], [-8.647, 4.586, -1.081], [-4.324, 4.586, -1.081], [0.0, 4.586, -1.081], [-6.486, 3.057, -1.081], [-2.162, 3.057, -1.081], [-10.809, 3.057, -1.081], [-6.486, 1.529, 1.081], [-2.162, 1.529, 1.081], [-10.809, 1.529, 1.081], [-4.324, 0.0, 1.081], [0.0, 0.0, 1.081], [-8.647, 0.0, 1.081], [-4.324, 4.586, 3.243], [0.0, 4.586, 3.243], [-8.647, 4.586, 3.243], [-2.162, 3.057, 3.243], [-10.809, 3.057, 3.243], [-6.486, 3.057, 3.243], [-2.162, 1.529, 5.405], [-10.809, 1.529, 5.405], [-6.486, 1.529, 5.405], [0.0, 0.0, 5.405], [-8.647, 0.0, 5.405], [-4.324, 0.0, 5.405], [-6.493, 3.071, 7.557], [-10.815, 3.085, 7.543], [-2.171, 3.086, 7.542], [-4.336, 4.599, 7.582], [-8.651, 4.598, 7.579], [-0.007, 4.595, 7.57], [-6.504, 1.537, 9.717], [-10.838, 1.549, 9.693], [-2.166, 1.55, 9.689], [-8.687, 6.113, 9.748], [-4.318, 6.114, 9.752], [-12.987, 6.102, 9.738], [-4.29, 4.861, 12.079], [-8.757, 4.818, 12.056], [-0.031, 4.847, 12.065], [-6.504, 3.004, 12.249], [-10.904, 2.802, 12.348], [-2.162, 2.84, 12.324], [-0.043, 1.17, 14.087], [-3.436, 0.981, 14.258], [-9.546, 0.873, 14.208], [-6.514, 1.357, 14.571], [-11.391, 5.527, 16.155], [-1.648, 5.511, 16.202], [-11.353, 2.638, 16.816], [-1.624, 2.616, 16.71], [-8.131, 2.537, 16.859], [-4.811, 2.524, 16.787], [-8.077, 5.404, 16.456], [-4.916, 5.398, 16.514], [-0.01, 3.825, 19.254], [-9.745, 3.818, 19.305], [-6.497, 3.895, 19.306], [-3.197, 3.869, 19.29], [-0.011, 0.653, 18.645], [-9.749, 0.634, 18.707], [-6.477, 0.768, 18.8], [-3.189, 0.709, 18.676], [-1.583, 0.836, 21.469], [-11.271, 0.801, 21.438], [-8.018, 0.885, 21.582], [-4.788, 1.023, 21.399], [-1.55, 3.867, 21.988], [-11.291, 3.771, 21.981], [-8.036, 3.928, 22.008], [-4.792, 4.157, 21.994]]}}, {"contact_face": "(101)", "contact_strains_percent": [2.6, 0.0], "area_angstrom2": 79.3, "formula": "In46Te37Zn31", "electron_barrier_eV": 0.96, "hole_barrier_eV": 1.0, "interface_energy_J_per_m2": 0.14, "k_mesh": [4, 2, 1], "largest_force_eV_per_angstrom": 0.046, "relaxation_settled": true, "thickest_mixed_layer_angstrom": 1.9, "contact_atoms": 46, "contact_atoms_over_3.6_angstrom_from_the_semiconductors": 34, "structure_from_the_learned_potential": {"lattice_angstrom": [[0.0, 6.115, 0.0], [-12.971, 0.0, 0.0], [-0.477, 3.883, 41.749]], "species": ["In", "In", "In", "In", "In", "In", "In", "In", "In", "In", "In", "In", "In", "In", "In", "Te", "Te", "Te", "Zn", "Zn", "Zn", "Te", "Te", "Te", "Te", "Te", "Te", "Zn", "Zn", "Zn", "Te", "Te", "Te", "Zn", "Zn", "Zn", "Te", "Te", "Te", "Zn", "Zn", "Zn", "Te", "Te", "Te", "Zn", "Zn", "Zn", "Te", "Te", "Te", "Zn", "Zn", "Zn", "Te", "Te", "Te", "Zn", "Zn", "Zn", "Te", "Te", "Te", "Zn", "Zn", "Zn", "Zn", "Zn", "Te", "Zn", "Te", "Te", "Zn", "Te", "Te", "Zn", "Zn", "Te", "Te", "Zn", "Te", "Te", "In", "In", "Te", "In", "In", "In", "In", "In", "In", "In", "In", "In", "In", "In", "In", "In", "In", "In", "In", "In", "In", "In", "In", "In", "In", "In", "In", "In", "In", "In", "In", "In"], "cartesian_positions_angstrom": [[-11.354, 5.786, -16.717], [-1.825, 5.875, -16.632], [-3.534, 2.362, -16.507], [-9.726, 2.32, -16.505], [-4.975, 5.637, -16.553], [-0.06, 2.315, -16.432], [-8.197, 5.621, -16.581], [-6.627, 2.315, -16.409], [-0.076, 4.567, -14.541], [-2.999, 3.988, -14.159], [-10.071, 4.067, -14.185], [-6.53, 4.293, -14.11], [-8.624, 5.853, -12.295], [-4.356, 5.846, -12.297], [0.004, 6.103, -12.189], [-6.484, 1.726, -12.099], [-2.25, 1.775, -12.034], [-10.73, 1.785, -12.049], [-6.484, 2.994, -9.762], [-10.793, 3.051, -9.735], [-2.184, 3.056, -9.729], [-12.973, 4.59, -9.707], [-8.626, 4.574, -9.686], [-4.35, 4.579, -9.68], [-2.161, 1.533, -7.584], [-10.81, 1.533, -7.586], [-6.489, 1.53, -7.579], [0.002, 6.127, -7.535], [-8.645, 0.019, -7.529], [-4.327, 0.023, -7.526], [0.0, 4.586, -5.405], [-8.647, 4.586, -5.405], [-4.324, 4.586, -5.405], [-10.809, 3.057, -5.405], [-6.486, 3.057, -5.405], [-2.162, 3.057, -5.405], [-10.809, 1.529, -3.243], [-6.486, 1.529, -3.243], [-2.162, 1.529, -3.243], [-8.647, 0.0, -3.243], [-4.324, 0.0, -3.243], [0.0, 0.0, -3.243], [-8.647, 4.586, -1.081], [-4.324, 4.586, -1.081], [0.0, 4.586, -1.081], [-6.486, 3.057, -1.081], [-2.162, 3.057, -1.081], [-10.809, 3.057, -1.081], [-6.486, 1.529, 1.081], [-2.162, 1.529, 1.081], [-10.809, 1.529, 1.081], [-4.324, 0.0, 1.081], [0.0, 0.0, 1.081], [-8.647, 0.0, 1.081], [-4.324, 4.586, 3.243], [0.0, 4.586, 3.243], [-8.647, 4.586, 3.243], [-2.162, 3.057, 3.243], [-10.809, 3.057, 3.243], [-6.486, 3.057, 3.243], [-2.162, 1.529, 5.405], [-10.809, 1.529, 5.405], [-6.486, 1.529, 5.405], [0.0, 0.0, 5.405], [-8.647, 0.0, 5.405], [-4.324, 0.0, 5.405], [-6.464, 3.079, 7.53], [-10.827, 3.08, 7.528], [-8.646, 4.567, 7.549], [-2.161, 3.031, 7.569], [-0.016, 4.588, 7.587], [-4.307, 4.589, 7.587], [-8.643, 0.005, 9.653], [-6.48, 1.518, 9.683], [-10.811, 1.518, 9.679], [0.002, 6.107, 9.742], [-4.322, 6.104, 9.746], [-2.162, 1.525, 9.768], [-8.643, 4.838, 11.944], [-2.159, 3.094, 11.899], [-0.018, 4.631, 11.964], [-4.305, 4.625, 11.968], [-6.585, 2.851, 12.261], [-10.712, 2.862, 12.248], [-2.157, 1.662, 14.104], [-4.5, 6.064, 14.61], [-12.79, 6.042, 14.627], [-6.998, 1.488, 14.744], [-10.307, 1.513, 14.73], [-8.685, 5.09, 15.09], [-2.163, 2.352, 17.045], [-3.73, 5.132, 17.272], [-0.619, 5.136, 17.3], [-8.655, 2.616, 17.131], [-10.44, 5.415, 17.587], [-5.375, 2.419, 17.195], [-6.871, 5.412, 17.548], [-11.924, 2.443, 17.171], [-7.066, 3.572, 20.026], [-8.67, 0.698, 19.831], [-10.291, 3.602, 20.074], [-12.034, 0.843, 19.841], [-0.604, 3.735, 20.093], [-2.2, 0.751, 19.693], [-3.796, 3.751, 20.073], [-5.332, 0.792, 19.88], [-7.036, 2.025, 22.716], [-8.653, 5.193, 22.501], [-10.283, 2.0, 22.701], [-11.918, 5.293, 22.416], [-0.593, 2.124, 22.788], [-2.186, 5.382, 22.496], [-3.8, 2.096, 22.737], [-5.457, 5.205, 22.478]]}, "structure_relaxed_in_r2scan": {"lattice_angstrom": [[0.0, 6.115, 0.0], [-12.971, 0.0, 0.0], [-0.37, 3.79, 41.71]], "species": ["In", "In", "In", "In", "In", "In", "In", "In", "In", "In", "In", "In", "In", "In", "In", "Te", "Te", "Te", "Zn", "Zn", "Zn", "Te", "Te", "Te", "Te", "Te", "Te", "Zn", "Zn", "Zn", "Te", "Te", "Te", "Zn", "Zn", "Zn", "Te", "Te", "Te", "Zn", "Zn", "Zn", "Te", "Te", "Te", "Zn", "Zn", "Zn", "Te", "Te", "Te", "Zn", "Zn", "Zn", "Te", "Te", "Te", "Zn", "Zn", "Zn", "Te", "Te", "Te", "Zn", "Zn", "Zn", "Zn", "Zn", "Te", "Zn", "Te", "Te", "Zn", "Te", "Te", "Zn", "Zn", "Te", "Te", "Zn", "Te", "Te", "In", "In", "Te", "In", "In", "In", "In", "In", "In", "In", "In", "In", "In", "In", "In", "In", "In", "In", "In", "In", "In", "In", "In", "In", "In", "In", "In", "In", "In", "In", "In", "In"], "cartesian_positions_angstrom": [[-11.454, 5.923, -16.709], [-1.838, 5.919, -16.692], [-3.47, 2.414, -16.654], [-9.727, 2.333, -16.55], [-4.994, 5.766, -16.507], [-0.16, 2.385, -16.614], [-8.254, 5.637, -16.362], [-6.65, 2.32, -16.386], [-0.166, 4.523, -14.594], [-3.113, 4.015, -14.237], [-10.229, 3.967, -14.167], [-6.348, 4.163, -14.005], [-8.586, 5.736, -12.409], [-4.27, 5.906, -12.262], [0.009, 6.081, -12.227], [-6.478, 1.683, -12.083], [-2.196, 1.827, -12.044], [-10.686, 1.715, -12.039], [-6.485, 2.99, -9.767], [-10.772, 3.034, -9.747], [-2.163, 3.06, -9.72], [-12.949, 4.586, -9.705], [-8.617, 4.57, -9.703], [-4.338, 4.571, -9.668], [-2.152, 1.527, -7.567], [-10.803, 1.529, -7.57], [-6.482, 1.526, -7.565], [0.011, 6.123, -7.557], [-8.64, 0.01, -7.56], [-4.323, 0.022, -7.544], [0.0, 4.586, -5.405], [-8.647, 4.586, -5.405], [-4.324, 4.586, -5.405], [-10.809, 3.057, -5.405], [-6.486, 3.057, -5.405], [-2.162, 3.057, -5.405], [-10.809, 1.529, -3.243], [-6.486, 1.529, -3.243], [-2.162, 1.529, -3.243], [-8.647, 0.0, -3.243], [-4.324, 0.0, -3.243], [0.0, 0.0, -3.243], [-8.647, 4.586, -1.081], [-4.324, 4.586, -1.081], [0.0, 4.586, -1.081], [-6.486, 3.057, -1.081], [-2.162, 3.057, -1.081], [-10.809, 3.057, -1.081], [-6.486, 1.529, 1.081], [-2.162, 1.529, 1.081], [-10.809, 1.529, 1.081], [-4.324, 0.0, 1.081], [0.0, 0.0, 1.081], [-8.647, 0.0, 1.081], [-4.324, 4.586, 3.243], [0.0, 4.586, 3.243], [-8.647, 4.586, 3.243], [-2.162, 3.057, 3.243], [-10.809, 3.057, 3.243], [-6.486, 3.057, 3.243], [-2.162, 1.529, 5.405], [-10.809, 1.529, 5.405], [-6.486, 1.529, 5.405], [0.0, 0.0, 5.405], [-8.647, 0.0, 5.405], [-4.324, 0.0, 5.405], [-6.457, 3.088, 7.539], [-10.842, 3.088, 7.541], [-8.65, 4.563, 7.523], [-2.162, 3.035, 7.585], [-0.023, 4.603, 7.586], [-4.303, 4.602, 7.584], [-8.654, 0.025, 9.61], [-6.484, 1.536, 9.672], [-10.82, 1.542, 9.681], [0.004, 6.115, 9.774], [-4.33, 6.115, 9.769], [-2.164, 1.543, 9.777], [-8.662, 4.885, 11.904], [-2.161, 3.143, 11.901], [-0.005, 4.662, 12.005], [-4.326, 4.652, 11.989], [-6.626, 2.886, 12.249], [-10.69, 2.877, 12.272], [-2.164, 1.702, 14.111], [-4.535, 6.121, 14.65], [-12.792, 6.125, 14.673], [-7.043, 1.557, 14.747], [-10.244, 1.52, 14.768], [-8.58, 5.021, 15.157], [-2.195, 2.558, 16.998], [-3.819, 5.21, 17.351], [-0.589, 5.156, 17.343], [-8.631, 2.397, 17.279], [-10.283, 5.453, 17.622], [-5.46, 2.486, 17.174], [-7.0, 5.441, 17.696], [-11.806, 2.555, 17.17], [-7.044, 3.443, 20.013], [-8.701, 0.59, 20.063], [-10.304, 3.552, 20.027], [-12.027, 0.807, 19.771], [-0.645, 3.634, 20.02], [-2.168, 0.76, 19.479], [-3.774, 3.612, 19.981], [-5.299, 0.726, 19.859], [-7.052, 2.044, 22.874], [-8.629, 5.051, 22.597], [-10.244, 2.028, 22.772], [-11.88, 5.203, 22.291], [-0.559, 2.142, 22.754], [-2.214, 5.424, 22.281], [-3.827, 2.153, 22.727], [-5.452, 5.128, 22.427]]}}], "notes_on_the_results": {"notes": ["in cells 1, 2, 3 and 4 the two interfaces together are rich in the semiconductor's anions, as the search could choose among a face's endings and add atoms; a real contact with fewer to draw on could have another barrier", "in 2 of its 4 cells the two crystals have mixed, so the interface isn't abrupt: the barrier there is that of the mixed layer found, and not of the contact's own crystal and face, and the interface energy includes the heat of that reaction, as far as this thin cell and short search let it go", "the search could add or remove atoms at the chemical potentials given, as if from a reservoir, and the interface energy includes what that gained; had the two crystals been their only source, with pure elements left over, the same cells would give 0.44 J/m², or less if those elements reacted in turn", "in cells 1 and 2 the thin contact has sheared, changed its structure or lost its order, as most atoms in its middle have left its crystal's sites, and the interface energy includes what that gained", "the learned potential has this contact's own cell up to 4% from r²SCAN's, so its choice of cells, and the strain energy that the interface energy rests on, are less sure", "the calculated gap is 0.2 to 0.4 eV narrower than the measured one"]}, "run_times": ["structure search with the learned potential PET-MAD, 6 runs (106 to 156 atoms): 455 to 766 s each on 16 vCPUs (AMD EPYC, Intel Xeon).", "r²SCAN relaxation in our DFT code, 4 runs (106 to 115 atoms): 174 to 419 s each on 16 vCPUs (AMD EPYC).", "r²SCAN single point in our DFT code (106 atoms): 1,477 s on 16 vCPUs (Intel Xeon).", "r²SCAN single point in our DFT code (115 atoms): 200 s on 60 vCPUs (AMD EPYC).", "r²SCAN single point in our DFT code, 2 runs (111 to 114 atoms): 114 to 142 s each on 16 vCPUs (AMD EPYC, Intel Xeon)."]}